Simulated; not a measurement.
{"formula": "SrHf15O31", "space_group": "P1", "property": "relaxed structure and formation energy", "method": {"name": "r²SCAN", "program": "dft", "known_error": "On oxides and halides in our tests, it missed measured formation enthalpies by 0.07 eV per atom and volumes by 1% on average. Its competing phases and elements may have used any of our builds. Put on one zero, their energies agreed within 0.13 meV per atom in nine of ten, but about one magnetic run in fifty ended in another state."}, "notes": ["A learned potential took the relaxation's first steps, and DFT finished it. No distortion of lower symmetry was looked for, except any that an order of spins or orbitals brings, so the crystal may be unstable against one.", "The values with spin–orbit coupling rest on a further run, with no atom moved. All the others leave it out.", "The hull is built from a list of measured and predicted phases of these elements, in the same method. Most of those were relaxed by a learned potential and then loosely by DFT, which in a few left the potential's cell as it was.", "In our tests the cohesive energies of 22 transition metals missed by 0.4 eV per atom on average, and a compound carries its elements' errors in proportion.", "A label such as Hf1 counts that element's sites, in the structure's order.", "The formation energy is relative to fcc Sr (ferromagnetic in r²SCAN, unlike the real metal; the moments lower that metal by about 8 meV per Sr atom), hcp Hf and O₂ molecules.", "Our list of phases has no other structure of this formula, so none was compared.", "The gap in r²SCAN is typically 20 to 30% too narrow, by our tests."], "caution": "Some of these results are doubtful; see the notes after them.", "values": {"formation_energy_eV_per_atom": -3.717, "energy_above_hull_meV_per_atom": 69, "cohesive_energy_eV_per_atom": 7.66, "band_gap_eV": 3.74, "density_g_per_cm3": 9.59, "volume_Å3_per_atom": 12.01, "magnetic_order": "none", "formation_energy_with_spin_orbit_eV_per_atom": -3.712, "band_gap_with_spin_orbit_eV": 3.74, "dimensions_of_bonding": 3, "is_polar": true, "nearest_neighbours_Å": {"Hf–O": 1.95, "Sr–O": 2.26}, "neighbours": {"Sr": "6 O at 2.26 to 2.45 Å", "Hf1, Hf2, Hf3, Hf4, Hf5, Hf6, Hf8, Hf9, Hf10, Hf11, Hf12, Hf14 and Hf15": "7 O at 1.95 to 2.42 Å", "Hf7 and Hf13": "6 O at 2.00 to 2.19 Å [distorted HfO₆ trigonal prism]", "O1, O5 and O28": "3 Hf at 2.03 to 2.29 Å", "O2 and O10": "3 Hf at 2.04 to 2.24 Å and 1 Sr at 2.39 to 2.45 Å", "O3, O6, O9, O12, O14, O17, O20, O23 and O29": "3 Hf at 2.00 to 2.21 Å", "O4, O7, O11, O13, O18, O19, O24, O26, O27 and O30": "4 Hf at 2.10 to 2.42 Å", "O8 and O31": "3 Hf at 2.07 to 2.20 Å and 1 Sr at 2.33 to 2.43 Å", "O15": "3 Hf (1 at 1.98, 1 at 2.05 and 1 at 2.19 Å)", "O16": "4 Hf at 2.04 to 2.24 Å", "O21": "2 Hf at 1.96 and 2.06 Å (151° apart) and 1 Sr at 2.39 Å", "O22": "4 Hf at 2.00 to 2.31 Å", "O25": "2 Hf at 1.95 and 2.02 Å (122° apart) and 1 Sr at 2.26 Å"}, "shortest_distances_of_other_pairs_Å": {"Hf–Hf": 3.32, "Sr–Hf": 3.38}, "lowest_mixture_of_other_formulas": [{"formula": "HfO2", "space_group": "P2_1/c", "share_of_atoms": 0.894, "formation_energy_eV_per_atom": -3.802, "structure_is_from": "the Materials Project"}, {"formula": "SrHfO3", "space_group": "Pnma", "share_of_atoms": 0.106, "formation_energy_eV_per_atom": -3.652, "structure_is_from": "the Materials Project"}], "energy_above_that_mixture_meV_per_atom": 69}, "structure": {"cell": {"a": 6.851, "b": 7.955, "c": 10.365, "alpha": 90.05, "beta": 90.13, "gamma": 92.01}, "sites": [["Sr", "1a", 0.001, 0.0013, -0.0016], ["Hf", "1a", 0.0034, 0.0113, 0.5029], ["Hf", "1a", 0.0167, 0.443, 0.4629], ["Hf", "1a", 0.0172, 0.4473, 0.9665], ["Hf", "1a", 0.2492, 0.7626, 0.7147], ["Hf", "1a", 0.2622, 0.197, 0.2518], ["Hf", "1a", 0.2687, 0.1976, 0.7559], ["Hf", "1a", 0.2762, 0.758, 0.2232], ["Hf", "1a", 0.4928, 0.5069, 0.5105], ["Hf", "1a", 0.5, 0.5141, 0.0007], ["Hf", "1a", 0.5124, 0.9444, 0.9618], ["Hf", "1a", 0.5205, 0.9523, 0.4665], ["Hf", "1a", 0.7464, 0.2577, 0.2114], ["Hf", "1a", 0.7491, 0.6757, 0.2657], ["Hf", "1a", 0.7551, 0.2618, 0.7155], ["Hf", "1a", 0.7658, 0.6906, 0.7516], ["O", "1a", 0.0386, 0.6345, 0.3113], ["O", "1a", 0.0437, 0.2635, 0.1207], ["O", "1a", 0.0465, 0.6241, 0.8206], ["O", "1a", 0.0511, 0.2423, 0.6054], ["O", "1a", 0.2068, 0.6084, 0.07], ["O", "1a", 0.2145, 0.585, 0.5687], ["O", "1a", 0.2177, 0.9601, 0.3604], ["O", "1a", 0.2497, 0.967, 0.8481], ["O", "1a", 0.2932, 0.3792, 0.3924], ["O", "1a", 0.2964, 0.9766, 0.1198], ["O", "1a", 0.2961, 0.9936, 0.6005], ["O", "1a", 0.2979, 0.3695, 0.9039], ["O", "1a", 0.4514, 0.7003, 0.8575], ["O", "1a", 0.4643, 0.3425, 0.1496], ["O", "1a", 0.4675, 0.335, 0.6486], ["O", "1a", 0.4764, 0.712, 0.363], ["O", "1a", 0.5429, 0.1312, 0.3309], ["O", "1a", 0.5431, 0.7386, 0.6131], ["O", "1a", 0.5504, 0.736, 0.1199], ["O", "1a", 0.5591, 0.1332, 0.8294], ["O", "1a", 0.6946, 0.0745, 0.088], ["O", "1a", 0.7172, 0.463, 0.3674], ["O", "1a", 0.7211, 0.0821, 0.5746], ["O", "1a", 0.7218, 0.4656, 0.8645], ["O", "1a", 0.7632, 0.8519, 0.8936], ["O", "1a", 0.7919, 0.4977, 0.1078], ["O", "1a", 0.795, 0.4867, 0.6045], ["O", "1a", 0.7995, 0.8773, 0.3844], ["O", "1a", 0.9664, 0.8358, 0.6448], ["O", "1a", 0.968, 0.2137, 0.357], ["O", "1a", 0.9809, 0.2311, 0.8448]], "relaxed_in": "r²SCAN", "before_relaxation": {"source": "a calculated one from the Open Quantum Materials Database", "space_group": "P1", "cell": {"a": 6.82, "b": 7.933, "c": 10.337, "alpha": 90.03, "beta": 90.08, "gamma": 91.99}, "sites": [["Sr", "1a", 0, 0, 0], ["Hf", "1a", 0.0033, 0.0118, 0.5032], ["Hf", "1a", 0.0167, 0.4432, 0.4623], ["Hf", "1a", 0.0169, 0.4469, 0.9661], ["Hf", "1a", 0.249, 0.7631, 0.7143], ["Hf", "1a", 0.262, 0.1965, 0.252], ["Hf", "1a", 0.2685, 0.1971, 0.7563], ["Hf", "1a", 0.276, 0.7581, 0.2232], ["Hf", "1a", 0.4931, 0.5071, 0.5105], ["Hf", "1a", 0.5003, 0.515, 0.0011], ["Hf", "1a", 0.5115, 0.9443, 0.9622], ["Hf", "1a", 0.5201, 0.9515, 0.4661], ["Hf", "1a", 0.7465, 0.2585, 0.2115], ["Hf", "1a", 0.7494, 0.6761, 0.2652], ["Hf", "1a", 0.7555, 0.2621, 0.7152], ["Hf", "1a", 0.7648, 0.6899, 0.7518], ["O", "1a", 0.0393, 0.6337, 0.3116], ["O", "1a", 0.0433, 0.2643, 0.1208], ["O", "1a", 0.0468, 0.6239, 0.8205], ["O", "1a", 0.0505, 0.2435, 0.6058], ["O", "1a", 0.2059, 0.6097, 0.0695], ["O", "1a", 0.2142, 0.5853, 0.5687], ["O", "1a", 0.2177, 0.9583, 0.3608], ["O", "1a", 0.2486, 0.9659, 0.8485], ["O", "1a", 0.2939, 0.379, 0.3923], ["O", "1a", 0.2961, 0.9782, 0.1201], ["O", "1a", 0.2956, 0.9953, 0.6004], ["O", "1a", 0.2986, 0.3696, 0.904], ["O", "1a", 0.4519, 0.6994, 0.8567], ["O", "1a", 0.4638, 0.3438, 0.1499], ["O", "1a", 0.4676, 0.3347, 0.6488], ["O", "1a", 0.4768, 0.7108, 0.363], ["O", "1a", 0.543, 0.1312, 0.3308], ["O", "1a", 0.5427, 0.74, 0.6128], ["O", "1a", 0.5508, 0.7382, 0.1196], ["O", "1a", 0.5596, 0.133, 0.8298], ["O", "1a", 0.693, 0.0746, 0.0885], ["O", "1a", 0.7174, 0.4615, 0.3672], ["O", "1a", 0.7205, 0.0818, 0.5748], ["O", "1a", 0.722, 0.4642, 0.8647], ["O", "1a", 0.7633, 0.8504, 0.8946], ["O", "1a", 0.7924, 0.4998, 0.1074], ["O", "1a", 0.7948, 0.4883, 0.6041], ["O", "1a", 0.8005, 0.8781, 0.3833], ["O", "1a", 0.9654, 0.8358, 0.6448], ["O", "1a", 0.9685, 0.2124, 0.3569], ["O", "1a", 0.9811, 0.2293, 0.8454]]}}, "notes_on_the_results": {"notes": ["Through its 6 O, Sr shares edges with 6 Hf, and corners with 4 Hf. Through its 6 to 7 O, each Hf shares edges with 0 to 2 Sr and 5 to 7 Hf, and corners with 0 to 1 Sr and 3 to 5 Hf.", "No moments survive from a start with parallel spins.", "Whether the band gap is direct is left open, since the calculated cell is nearly 4 copies of a smaller one, whose bands it folds together."]}, "run_times": {"relaxation_and_ground_state": ["The learned potential PET-MAD, first guess at the structure, which DFT may not use (47 atoms): 23 s on 4 vCPUs (AMD EPYC).", "r²SCAN single point (47 atoms, 18 k-points, spin-polarised): 48 s on 16 vCPUs (AMD EPYC).", "r²SCAN single point (47 atoms, 72 k-points): 5 s on one H100 GPU.", "r²SCAN single point (47 atoms, 12 k-points): 75 s on 4 vCPUs (Intel Xeon Platinum 8488C).", "r²SCAN relaxation (47 atoms, 18 k-points, 6 steps): 2.1 min on 4 vCPUs (Intel Xeon 6975P-C).", "r²SCAN single point with band energies, 2 runs (47 atoms, 18 k-points): 29 s (bands at 7 k-points) and 93 s (bands at 72 k-points) on 16 vCPUs (AMD EPYC).", "r²SCAN+SOC single point with band energies (47 atoms, 12 k-points, bands at 11 k-points): 7 s on one H100 GPU.", "Together these used 60 vCPU-minutes and 12 s of an H100."]}}